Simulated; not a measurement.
{"formula": "Cd4TeSe3", "space_group": "P-43m", "property": "point defect", "of": {"defect": "Ho on Cd's site"}, "method": {"name": "HSE06 supercell at one k-point, with the atoms relaxed from where r²SCAN+rVV10 left them after a search in PBEsol, and corrected for its size, with r²SCAN+rVV10's changes of energy in a larger supercell of 96 atoms, with the 4f electrons of Ho held in the core, as many as Ho³⁺ has", "program": "VASP 6.6.1, with our DFT code for the band gap and the permittivities, and pydefect 0.10.1 for the correction", "known_error": "This sort of defect wasn't checked systematically, but donors' levels deeper than 0.1 eV were 0.3 eV from measured ones on average, and anion vacancies' 0.5 eV; any level at which the 4f shell of Ho gains or loses an electron is missing, and so is any charge that needs one; those tests had no larger supercell and no relaxation in the hybrid."}, "notes": ["Charges from +1 to −1 were calculated, in a supercell of 48 atoms whose images lie 10.7 Å apart. There, at one mean-value k-point, away from Γ, VASP relaxed nine defect structures with PBEsol, and then, with r²SCAN+rVV10, the best at each charge that the defect held. A relaxation stops, often at its first step in the second functional, once it is predicted to gain under 4 meV more in the first or 8 meV in the second, and that gain is counted. One that runs out of steps may have up to 50 meV left. The size correction (after Kumagai and Oba) uses a static permittivity of 10.2.", "The 4f electrons of Ho are held in the core, so any band edge, level or trapping that they would bring is left out.", "A DX centre isn't ruled out, since the search has missed that deep state of charge −1 in other such donors. Only the nearest neighbours are listed, so longer bonds may be left out.", "A shallow level's depth isn't the hybrid's own, since the model takes its mass and permittivity from the study in r²SCAN.", "The remaining notes are on the crystal's structure and ground state.", "Without spin–orbit coupling, a narrow gap in r²SCAN+rVV10 of a compound of Sb, Te, Hg or Tl can be too wide as well as too narrow.", "With spin–orbit coupling a gap in r²SCAN+rVV10 is usually too narrow, so it needn't be nearer the real one than the gap without."], "caution": "Some of these results are doubtful; see the notes after them.", "values": {"host_band_gap_eV": 1.42, "stable_charges": [1, 0], "further_charges_may_be_stable": true, "transition_levels": [{"charges": "+1/0", "above_valence_band_eV": 1.41, "below_conduction_band_eV": 0.01, "kind": "shallow donor"}]}, "structure": {"cell": {"a": 6.206}, "sites": [["Cd", "4e", 0.2589, 0.2589, 0.2589], ["Te", "1a", 0, 0, 0], ["Se", "3c", 0, 0.5, 0.5]], "relaxed_in": "r²SCAN+rVV10", "starting_structure": "an ordered model of a disordered alloy, made by putting other elements into a structure from the Materials Project or the Crystallography Open Database and relaxing it with the learned potential PET-OMat"}, "ground_state": {"method": "r²SCAN+rVV10", "program": "our DFT code", "energy_above_hull_meV_per_atom": 11, "magnetic_order": "none"}, "notes_on_the_results": {"notes": ["VASP then relaxed the perfect cell and three of the defect's structures in HSE06, on the same lattice but without dispersion forces. The perfect cell's atoms moved by up to 0.01 Å, which gained 0.00 eV, and the defect's structures were given the same moves beforehand. The valence-band top is the perfect cell's highest level, moved by r²SCAN's step from its k-point to the true top. The gap of 1.42 eV is HSE06's by our DFT code on r²SCAN's structure, plus the 0.02 eV by which relaxing widened it at the cell's k-point. These values leave out spin–orbit coupling, which narrows the ground state's gap by 0.16 eV.", "With r²SCAN+rVV10, VASP also relaxed the states that are stable or nearly so in a larger supercell, of 96 atoms whose images lie 15.2 Å apart, and corrected them likewise. That changed their energies by −0.03 eV at +1. HSE06 wasn't run in that cell, and its energies at those charges are given the same changes.", "As the Fermi level rises through the gap, the defect's charge goes from +1 to 0. (+1/0) is shallow: no deeper state of its electron was found, and a hydrogen-like model with a calculated band mass of 0.11 free-electron masses binds it by roughly 0.014 eV. No negative state was found to be stable in the gap.", "Counting from the valence-band top, the study from r²SCAN+rVV10's energies, in HSE06's gap of 1.40 eV on r²SCAN's structure, has (+1/0) shallow, about 0.014 eV from the conduction-band bottom by a hydrogen-like model.", "At a charge of +1, it has 3 Se at 2.70 Å and 1 Te at 2.88 Å, where Cd had 3 Se at 2.66 Å and 1 Te at 2.78 Å.", "The defect's own relaxation in HSE06 gained 0.00 eV at +1, 0.01 eV at 0 and 0.01 eV at −1.", "Another form of this crystal is 3 meV per atom lower, so this one may be unstable to a distortion that this supercell can't hold."]}, "run_times": {"this_property": ["Our DFT code, r²SCAN single point, 2 runs (8 atoms): 8 s (54 k-points) and 12 s (256 k-points) on 4 vCPUs (AMD EPYC).", "Our DFT code, r²SCAN single point with band energies, 3 runs (8 atoms, 5×5×5 k-mesh): from 9 s (bands at 2 k-points) to 17 s (bands at 36 k-points) on 4 vCPUs (AMD EPYC), summing to 36 s.", "Our DFT code, HSE06 single point with band energies (8 atoms, 54 k-points, bands at 1 k-point): 26 s on 16 vCPUs (AMD EPYC).", "Our DFT code, r²SCAN DFPT Γ-point phonons, permittivity and Born charges with their ground state (8 atoms, 5×5×5 k-mesh, 7×7×7 k-mesh for the density and further k-points of its own for the field's response): 76 s on 16 vCPUs (AMD EPYC).", "pydefect, finite-size charge corrections, 11 runs: 2 to 3 s each on 4 vCPUs, summing to 25 s.", "Its runs, timed or not, include those on the perfect crystal, and the semilocal search for the defect's structures."]}}